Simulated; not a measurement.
{"step": "Cu(P(CH3)3)(acac)* → Cu(acac)* + P(CH3)3*", "abbreviations": {"acac": "acetylacetonate, C5H7O2"}, "face": "θ-CuAl₂(101)", "about": "Part of a network of reactions for the thermal atomic layer deposition of CuAl2 on itself. The slab was cut from the crystal at rev-vdW-DF2's lattice (a = 6.044, c = 4.870 Å), and is 6.3 Å thick, with its lowest 42% of atoms held and Al and Cu outermost. In rev-vdW-DF2 its surface energy is 20% above that of the lowest face that was tried, (001), at chemical potentials midway between those of the film's equilibria with its two neighbouring solids. In rev-vdW-DF2's tests of this slab with Cl, CO and an adatom, a finer k-mesh than the energies' moved an energy of adsorption by up to 0.03 eV (2.5%), a wider cell (where the site was the same) by 0.01 eV (1.1%), and more held layers by 0.11 eV (10.4%), where the percentages are of those energies' mean size. By rev-vdW-DF2's static energies this ending would take up more Al even at the film's Al-poor limit, so a lone fragment here binds to a face that would probably be partly covered. The film is taken to be this form of the crystal, though it may grow in another, or be amorphous.", "method": "Plane-wave PAW DFT in our DFT code. rev-vdW-DF2 made the structures and vibrations, from starts that learned potentials proposed, and r²SCAN+rVV10, optB88-vdW and RPBE are single points on those structures. optB88-vdW is close kin to rev-vdW-DF2, so their agreement shows little, and RPBE has no dispersion, so it binds large fragments too weakly. A star marks what is adsorbed. Each fragment is alone in its cell on a clean face, where a film that grows is crowded and rough. Energies are electronic, with no zero-point energy unless they say so. The slab is Al64Cu32, with its lowest 40 atoms held, in a cell of 1.88 nm² by 25 Å, with a dipole correction. Its k-mesh is 2×2 shifted for structures and 2×2 shifted for energies, which are extrapolated from a Gaussian smearing of 0.2 eV. Each energy had a search for lower electronic states. rev-vdW-DF2's also tested for a magnet, and the other methods have spin only where it found one. Wavenumbers are with the slab held still, so by the reduced mass the stretch of a bond to one of its atoms is too low, by up to about half where that atom is much the lighter. Reactants and products are each at their lowest found, and apart, from runs that aren't among those timed here. For a metal complex that any cycle doses, a whole silane, H2, O2, O3 and N2O, that is only among the forms in which it lands from the gas. Free molecules and solids were relaxed in rev-vdW-DF2 too, in cells and meshes of their own, and each method has one cutoff for them and the slab. Atoms count as bonded within 1.22 times the sum of their covalent radii plus 0.1 Å, and hollows of different stacking aren't told apart.", "search": "The learned potential PET-MAD began 18 scans and 40 guesses with the bonds half made, and refined the lowest, which it also tried at 24 other places. Another learned potential climbed from 32 copies of the lowest tops. DFT tried 3 of the lowest paths, and a lower one may exist. Moves between sites and conformers are taken to be faster than the step. One calculator jumped between all these structures, which is the likely cause of any warning on its trajectory's energy.", "known_errors": ["Against 15 barriers of small molecules on Ru, Rh, Ir and NiAl, derived from measurements (three are those of functionals that match molecular beams, one of them RPBE), the mean absolute error was 0.41 eV (46% of the mean size) in rev-vdW-DF2, 0.50 (55%) in r²SCAN+rVV10, 0.35 (39%) in optB88-vdW and 0.16 (18%) in RPBE. On average rev-vdW-DF2 put the 7 from the gas 0.56 eV (77%) too low, the 5 splittings on the surface 0.29 eV (31%) too low and the 3 recombinations 0.28 eV (22%) too high. In rev-vdW-DF2, 29 differences between them of over 0.2 eV (0.87 on average) were 58% off, and 86% had the right sign. So rev-vdW-DF2 missed our pass mark (0.2 eV and 25%, with differences under 50% off and 85% right in sign). RPBE met it. Trends between faces are barely tested. No measured case had a halogen, a precursor or a large ligand, or was on Mo or a silicide.", "In all 26 whole reactions that were checked against tabulated enthalpies (of metal halides, carbonyls and RuO₄), all four methods put the way from the gaseous precursor to the film too far uphill, by a mean 1.6 to 1.9 eV a molecule (47% to 57% of the mean size). Their spread doesn't show this error, and how it's shared among the steps is unknown.", "A random 162 steps were searched again on PET-MAD alone, about three times as hard and from another seed. In rev-vdW-DF2 its top was over 0.1 eV lower (about 14% of a typical barrier) in 24, and that much higher in 11. Only 10 of the lower ones were converged saddles that lead to the products, and those were at most 0.5 eV lower.", "As a test of the program alone, VASP made r²SCAN+rVV10 single points on the same structures for 1099 steps of smaller fragments without spin. Its barriers differed from our DFT code's by a mean 0.004 eV (0.6% of their mean size), and by at most 0.03."], "outcome": "The top is a saddle that was converged on DFT's forces, with a negative curvature along its mode. DFT relaxations from its two sides gave the structures before and after it. Those could stop at 0.05 eV/Å, so either may be a shelf and no true minimum.", "top_above_the_reactants_eV": {"rev-vdW-DF2": 0.26, "r²SCAN+rVV10": 0.35, "optB88-vdW": 0.26, "RPBE": 0.34, "range": "0.09 eV, 30% of their mean size (0.09 eV without RPBE)"}, "top_above_the_free_molecule_eV": {"rev-vdW-DF2": -2.42, "r²SCAN+rVV10": -2.69, "optB88-vdW": -2.6, "RPBE": -0.55, "range": "2.14 eV, 104% of their mean size (0.27 eV without RPBE)", "signs": "agree"}, "reaction_energy_eV": {"rev-vdW-DF2": -0.62, "r²SCAN+rVV10": -0.76, "optB88-vdW": -0.53, "RPBE": -0.69, "range": "0.23 eV, 35% of their mean size (0.23 eV without RPBE)", "signs": "agree"}, "rates": {"about": "By transition-state theory, at kT/h over the highest in free energy of the top and the two sides, with no tunnelling, diffusion or count of equivalent paths. Where two fragments meet, a constant is per site, and is to be multiplied by both coverages. The adsorbate's atoms vibrate harmonically on a rigid slab, with imaginary modes and those under 50 cm⁻¹ raised to that, which understates the entropy of what is loosely bound.", "°C": [200, 300, 400], "forward": {"rev-vdW-DF2_zero_point_change_to_the_top_eV": -0.02, "rev-vdW-DF2_prefactor_over_the_top_at_300_°C_per_s": "4.4e+12", "log10_rate_constant_per_s": {"rev-vdW-DF2": [10.1, 10.5, 10.9], "r²SCAN+rVV10": [9.1, 9.8, 10.2], "optB88-vdW": [10.1, 10.5, 10.9], "RPBE": [9.2, 9.8, 10.3], "range": [1.0, 0.7, 0.7], "range_without_RPBE": [1.0, 0.7, 0.7]}}, "backward": {"rev-vdW-DF2_zero_point_change_to_the_top_eV": -0.03, "rev-vdW-DF2_prefactor_over_the_top_at_300_°C_per_s": "4.5e+12", "log10_rate_constant_per_s": {"rev-vdW-DF2": [3.5, 5.2, 6.3], "r²SCAN+rVV10": [1.2, 3.2, 4.6], "optB88-vdW": [4.5, 6.0, 7.0], "RPBE": [2.0, 3.9, 5.2], "range": [3.3, 2.8, 2.4], "range_without_RPBE": [3.3, 2.8, 2.4]}}, "from_the_gas": {"about": "Of an ideal gas that is trapped at every collision, and then either leaves or takes this step, on 15 sites a nm².", "collisions_per_site_and_s_at_10_Pa": [5200.0, 4700.0, 4400.0], "log10_chance_per_collision": {"rev-vdW-DF2": [0.0, 0.0, 0.0], "r²SCAN+rVV10": [0.0, 0.0, 0.0], "optB88-vdW": [0.0, 0.0, 0.0], "RPBE": [-0.8, -1.7, -2.3], "range": [0.8, 1.7, 2.3], "range_without_RPBE": [0.0, 0.0, 0.0]}}}, "in_rev-vdW-DF2": {"apart": {"Cu(P(CH3)3)(acac)*": "Cu to 2 Al and 1 Cu; O to 1 Al (×2)", "Cu(acac)*": "Cu to 5 Al and 1 Cu; O to 1 Al (×2)", "P(CH3)3*": "P to 1 Cu"}, "along_the_path": {"before": {"eV_against_the_top_on_the_structures_mesh": -0.26, "parting_Cu1–P20_Å": 2.28, "bonded": "Cu to 2 Al and 1 Cu; O to 1 Al (×2)"}, "top": {"eV_against_the_top_on_the_structures_mesh": 0.0, "parting_Cu1–P20_Å": 2.89, "bonded": "Cu to 4 Al and 1 Cu; O to 1 Al (×2)"}, "after": {"eV_against_the_top_on_the_structures_mesh": -0.55, "parting_Cu1–P20_Å": 3.86, "bonded": "Cu to 5 Al and 1 Cu; O to 1 Al (×2); P to 1 Al"}}, "at_the_top": {"bonds_to_the_slab_Å": {"Cu1–Cu(s)": [2.43], "Cu1–Al(s)": [2.53, 2.55, 2.6, 2.99], "O7–Al(s)": [1.88], "O15–Al(s)": [1.91]}, "own_bonds_Å": {"C2–C6": 1.49, "C6–O7": 1.29, "C6–C8": 1.41, "C8–C10": 1.39, "C10–C11": 1.49, "Cu1–O15": 2.12, "C10–O15": 1.32, "C16–P20": 1.85, "P20–C21": 1.84, "P20–C25": 1.84}, "bader_charge_e": -1.32, "bader_charges_e": {"Cu1": -0.35, "C2": 0.01, "C6": 0.74, "O7": -1.3, "C8": -0.04, "C10": 0.65, "C11": 0.01, "O15": -1.31, "C16": -0.49, "P20": 1.41, "C21": -0.51, "C25": -0.51}, "work_function_eV": {"clean": 4.58, "with_it": 3.52}, "d_band_centre_of_the_bonded_atoms_when_clean_eV": -3.3, "largest_move_of_a_slab_atom_Å": 0.54, "wavenumbers_cm-1": "69i 32 48 51 62 63 65 86 94 110 123 127 134 140 145 175 180 186 200 209 222 244 249 268 276 306 407 440 495 548 616 630 663 689 697 765 784 810 814 918 924 925 927 931 990 999 1003 1006 1164 1257 1260 1271 1281 1328 1342 1346 1389 1396 1396 1403 1404 1406 1415 1415 1417 1422 1467 1530 2902 2910 2912 2930 2937 2974 2989 2994 3003 3012 3013 3023 3042 3047 3050 3113", "structure_Å": "Cu1 0.00 0.00 0.58; C2 -5.67 0.29 3.54; H3 -6.46 0.69 2.88; H4 -5.93 -0.76 3.74; H5 -5.66 0.86 4.48; C6 -4.37 0.36 2.82; O7 -4.26 -0.42 1.79; C8 -3.35 1.25 3.22; H9 -3.54 1.91 4.06; C10 -2.07 1.24 2.67; C11 -0.98 2.12 3.18; H12 -0.78 2.90 2.42; H13 -1.24 2.60 4.13; H14 -0.04 1.55 3.29; O15 -1.76 0.46 1.66; C16 -1.30 -1.76 3.95; H17 -2.26 -2.09 3.53; H18 -1.07 -2.36 4.85; H19 -1.38 -0.71 4.23; P20 0.02 -1.99 2.68; C21 0.24 -3.82 2.82; H22 0.47 -4.09 3.86; H23 -0.68 -4.32 2.50; H24 1.07 -4.16 2.17; C25 1.52 -1.41 3.58; H26 2.41 -1.63 2.98; H27 1.47 -0.32 3.72; H28 1.60 -1.89 4.57; Al(s) 0.32 0.28 -1.91; Al(s) -0.59 2.62 -0.74; Al(s) -0.11 -2.31 -0.61; Cu(s) 2.07 -0.91 -0.29; Al(s) 1.92 1.59 0.04; Al(s) -3.05 -0.10 0.38"}}, "notes": ["Whatever has over nine atoms other than H is in a wider cell than the rest. Each energy is taken against its own cell's clean slab."], "run_times": ["a search for a fragment's poses with the learned potential PET-MAD (124 atoms): 2,509 s on 16 vCPUs (Intel Xeon).", "a search for a step's saddles with the learned potential PET-MAD (124 atoms): 1,478 s on 16 vCPUs (AMD EPYC).", "rev-vdW-DF2 search for a saddle and its ends in our DFT code, with the learned potential PET-MAD choosing the steps, 2 runs (124 atoms): 1,281 to 2,419 s each on 16 vCPUs (AMD EPYC, Intel Xeon).", "rev-vdW-DF2 relaxation of a slab in our DFT code (96 atoms): 142 s on 16 vCPUs (Intel Xeon).", "rev-vdW-DF2 single point on a slab in our DFT code, with a search for lower electronic states, 3 runs (96 to 124 atoms): 40 to 200 s each on 16 vCPUs (AMD EPYC, Intel Xeon).", "r²SCAN+rVV10 single point on a slab in our DFT code, with a search for lower electronic states, 2 runs (96 to 124 atoms): 136 to 240 s each on 16 vCPUs (Intel Xeon).", "optB88-vdW single point on a slab in our DFT code, with a search for lower electronic states, 2 runs (96 to 124 atoms): 31 to 72 s each on 16 vCPUs (AMD EPYC, Intel Xeon).", "RPBE single point on a slab in our DFT code, with a search for lower electronic states, 2 runs (96 to 124 atoms): 27 to 33 s each on 16 vCPUs (AMD EPYC).", "searches for saddles and their ends with a learned potential, and not DFT (124 atoms): 37 s on one shared H100.", "rev-vdW-DF2 force constants of an adsorbate by finite differences in our DFT code, 5 runs (124 atoms): 1,008 to 1,940 s each on 16 vCPUs (Intel Xeon)."]}